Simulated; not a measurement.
{"formula": "FePaGe2O8", "space_group": "I-4m2", "property": "magnetic ground state among collinear orders", "method": {"name": "r²SCAN+U (U = 2.5 eV on Fe)", "program": "dft", "known_error": "On oxides and halides with a U in our tests, it told rightly whether a magnet has a net moment or is an antiferromagnet in 158 of 184, missed measured ordered moments by 0.3 μB on average, and gave an order to 10 of 11 that really have none."}, "notes": ["The moments are spins alone, and a site's is that within a sphere whose radius is about 0.4 of its atom's shortest bond.", "A label such as O1 counts that element's sites, in the structure's order.", "The values with spin–orbit coupling rest on a further run, with no atom moved and the spins started along c. All the others leave it out.", "Few compounds of Pa have been made, so a missing competing phase is likelier than usual.", "In our tests on oxides, the gap in r²SCAN with a U missed measured ones by 0.5 eV on average, and was about as often too wide as too narrow.", "With spin–orbit coupling a gap in r²SCAN+U is usually too narrow, so it needn't be nearer the real one than the gap without."], "caution": "Some of these results are doubtful; see the notes after them.", "values": {"magnetic_order": "antiferromagnetic", "kind_of_order_is_decided_in_this_method": true, "net_moment_μB_per_formula_unit": 0.0, "site_moments_μB": {"Fe": [4.13, -4.13], "O1": [0.04, -0.04], "O2": [0.07, -0.07]}, "with_spin_orbit": {"sizes_of_spin_moments_μB": {"Fe": 4.13}}, "without_it_on_the_same_k_points": {"sizes_of_spin_moments_μB": {"Fe": 4.13}}, "list_of_orders": [{"order": "the ground state's order (spins opposed in half of the Fe–Fe pairs at 5.75 Å, none at 6.42 Å and all at 6.75 Å)", "energy_meV_per_magnetic_atom": -14.6}, {"order": "spins opposed in half of the Fe–Fe pairs at 5.75 Å, all at 6.42 Å and all at 6.75 Å", "energy_meV_per_magnetic_atom": -14.4}, {"order": "spins opposed in half of the Fe–Fe pairs at 5.75 Å, all at 6.42 Å and half at 6.75 Å", "energy_meV_per_magnetic_atom": -6.9}, {"order": "parallel spins", "energy_meV_per_magnetic_atom": 0}, {"order": "spins opposed in all of the Fe–Fe pairs at 5.75 Å, none at 6.42 Å and none at 6.75 Å", "energy_meV_per_magnetic_atom": 1.2}]}, "structure": {"cell": {"a": 6.745, "c": 6.416}, "sites": [["Fe", "2a", 0, 0, 0], ["Pa", "2c", 0, 0.5, 0.25], ["Ge", "2b", 0, 0, 0.5], ["Ge", "2d", 0, 0.5, 0.75], ["O", "8i", 0.1856, 0, 0.6865], ["O", "8i", 0.305, 0, 0.0657]], "relaxed_in": "r²SCAN+U (U = 2.5 eV on Fe)", "starting_structure": "a calculated one from the Alexandria database"}, "ground_state": {"method": "r²SCAN+U", "program": "dft", "energy_above_hull_meV_per_atom": 127}, "notes_on_the_results": {"notes": ["By their coarse meshes of k-points, the list's energies can be several meV off.", "Spins are opposed in half of the Fe–Fe pairs at 5.75 Å and in none at 6.42 Å. The spins form alternating (110) layers, 4.8 Å apart.", "This is the lowest state found from six collinear starts. The list's distances and energies, per Fe, are from rougher runs with fewer k-points, on the structure relaxed from parallel spins. With the full k-points, and relaxed only where that promised a gain, this state lies 14.5 meV per Fe below parallel spins. The list leaves out the state without moments, which lies at +4685."]}}